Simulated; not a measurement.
{"material": "amorphous SiO₂/largely crystalline HfO₂ with an oxide layer of 75% Pa and 25% Eu", "family": "dipole layers between amorphous silica and largely crystalline hafnia", "design": {"dopant": "Pa", "codopant": "Eu", "share": 25}, "added_cations_1e14_per_cm2": {"Eu": 1.81, "Pa": 5.44}, "method": "Learned potentials made this structure. NEP89 quenched the two films, and PET-MAD relaxed them, and then, with every mass set to 25 u, melted the middle of the stack at 5000 K, held it at 3200 K for 4.5 ps, cooled it to 1400 K in 9 ps and then to 100 K, and relaxed it. r²SCAN in VASP at 420 eV (PAW, Γ point, dipole correction) then relaxed it for up to 12 steps, towards 0.12 eV/Å. Atoms tagged 0 stayed where the potentials put them, and those tagged 2 moved as one body. A threshold shift is the vacuum step of a blank, which is the same stack with a layer of HfO₂, less this stack's. The learned potential is poor for open 4f shells, so it melted Y in place of Eu, and only the DFT relaxation tells the two apart. There Eu is trivalent, with its 4f electrons held in the core, so their levels are left out of the gap. Our DFT code has no PAW file of Eu, Gd or Yb with 4f in the core, so VASP calculated these cells. The undoped ones are our DFT code's.", "check_against_measurements": "This method missed its check: for six elements, differences between mean shifts were 0.32 V off, where 0.25 was allowed and predicting no change gives 0.44. That supports a large change's direction, and not its size. The other quantities are unchecked. No measured shift was compared for Eu. No measured shift was compared for Pa.", "limits": "There is no silicon channel, gate metal or fixed charge, and the layer was put at the interface by hand. The potentials have no explicit long-range electrostatics. PET-MAD's energies favour large dipoles more than r²SCAN's do, so it probably exaggerates differences between layers. The slab's free faces can set its gap. The melt's height is fixed by an assumed volume for each oxide, which the added thickness mostly repeats.", "note": "This is one small glass. Its step scatters from glass to glass by 0.6 to 1.2 V, depending on the layer, so only the mean of many is a prediction. A state's shares are of its weight inside VASP's PAW spheres, and another division would give other shares.", "zero_of_the_shifts": "The blank only adds HfO₂ to HfO₂, which should shift nothing, yet its vacuum step lies 0.26 ± 0.05 V from that of the stack with no layer, for an unknown cause. So the zero of these shifts is unsure by about that much, and those from the blank were mostly more negative than the measured ones.", "threshold_shift_of_all_cells_V": {"mean": -0.34, "standard_error": 0.055, "cells": 128, "mean_from_the_stack_with_no_layer": -0.075}, "r2SCAN": {"vacuum_step_hafnia_less_silica_eV": -0.656, "slab_gap_eV": 2.451, "highest_filled_state_shares": {"Si": 0.0, "O": 0.9, "Hf": 0.09, "Pa": 0.0, "Eu": 0.01}, "lowest_empty_state_shares": {"Si": 0.0, "O": 0.01, "Hf": 0.0, "Pa": 0.99, "Eu": 0.0}, "threshold_shift_V": -1.123, "largest_force_left_eV_per_angstrom": 0.076, "dopants": {"Eu": {"effective_coordination_number": 5.42, "oxygen_bond_angstrom": 2.336, "share_of_its_oxygens_on_Si": 0.17, "share_of_its_oxygens_on_Hf": 0.67}, "Pa": {"effective_coordination_number": 5.11, "oxygen_bond_angstrom": 2.164, "share_of_its_oxygens_on_Si": 0.27, "share_of_its_oxygens_on_Hf": 0.63}}, "Si_O_Si_bridges": 43, "oxygens_on_one_Si": 10, "O_O_bonds": 0}, "structure_from_the_learned_potentials": {"cell_angstrom": [10.5, 10.5, 30.0], "elements": "Si O O Si O O O O O O O O O O Si O O O O Si O Si O Si O O O Si O O Si O Si Si O O O O O Si O O Si Si Si Si Si O O O O O O Si Si O O O Si Si Si Si O O O O O O Si Si O O O O O Hf O O Hf Hf O O O Hf Hf O Hf O Hf O O Hf O O O O O O O O O O Hf Hf O Hf O Hf Hf Hf O O Hf O O O O O O O O Hf O O O O O O Hf O O Hf O Hf Hf O Hf O Hf Hf Hf O O O O O Pa O O O O O O Pa O O Eu Pa O O O O Pa O Pa Pa Eu O O O", "tags": "01100000110010110111111101010010011001101110101111100110110000110000011012222112121222122211122222122121112111112111221112112121122211112221212211111111111111111111111111", "positions_angstrom": [[5.218, 5.362, 8.143], [1.448, 6.429, 11.497], [8.171, 3.619, 9.461], [4.324, 3.213, 6.254], [1.137, 1.319, 6.07], [6.629, 0.207, 6.272], [0.399, 10.289, 8.224], [4.559, 6.758, 7.584], [2.647, 4.803, 9.713], [4.131, 2.348, 12.199], [2.836, 3.386, 5.612], [2.194, 7.564, 6.8], [1.025, 8.527, 10.067], [7.838, 1.337, 8.39], [1.67, 3.5, 9.416], [9.026, 5.832, 10.502], [4.456, 1.588, 6.383], [9.1, 9.319, 9.948], [6.517, 6.933, 11.769], [7.0, 6.109, 16.173], [5.634, 5.514, 9.662], [4.494, 9.73, 9.568], [3.753, 10.308, 10.903], [5.712, 2.749, 11.961], [0.028, 6.51, 5.651], [5.362, 6.035, 16.14], [10.154, 7.907, 7.805], [1.04, 7.976, 11.554], [5.563, 3.87, 5.378], [4.366, 4.037, 7.676], [2.548, 2.688, 12.025], [4.326, 9.26, 6.431], [7.028, 4.199, 6.08], [9.31, 4.767, 9.304], [10.177, 7.81, 12.412], [3.38, 8.829, 8.796], [7.637, 2.713, 6.288], [5.733, 8.827, 10.131], [6.564, 2.159, 13.137], [1.472, 2.885, 6.348], [3.998, 6.302, 11.475], [7.564, 9.382, 12.001], [6.214, 8.577, 11.654], [0.607, 7.782, 6.482], [2.654, 5.449, 11.206], [0.201, 0.11, 6.603], [8.8, 10.225, 11.286], [5.777, 4.403, 12.007], [7.525, 4.583, 16.414], [0.478, 3.618, 17.166], [3.412, 0.151, 13.66], [1.792, 2.91, 7.94], [9.182, 0.542, 6.291], [5.488, 5.75, 11.226], [7.638, 2.135, 9.779], [9.522, 5.233, 7.701], [6.148, 2.3, 10.437], [2.07, 2.365, 10.506], [10.381, 8.952, 9.037], [7.81, 1.194, 6.788], [5.103, 0.162, 6.824], [3.623, 8.076, 7.37], [0.185, 4.002, 9.702], [8.432, 1.231, 10.857], [5.194, 0.178, 8.432], [0.514, 9.245, 5.767], [6.644, 5.122, 7.375], [0.252, 3.848, 5.875], [9.777, 5.136, 6.114], [3.592, 9.676, 12.424], [2.436, 4.283, 12.275], [8.309, 4.967, 5.392], [1.856, 2.556, 19.465], [5.574, 8.445, 22.797], [5.575, 5.726, 22.613], [2.077, 6.98, 24.195], [2.076, 5.727, 22.613], [0.376, 10.179, 20.916], [5.831, 5.597, 20.528], [5.572, 1.725, 24.186], [8.653, 9.259, 18.901], [3.822, 0.432, 24.551], [3.756, 9.878, 20.917], [7.323, 9.562, 23.083], [0.324, 4.318, 23.101], [2.071, 3.2, 22.804], [2.235, 0.757, 20.569], [7.32, 2.872, 24.62], [9.071, 1.725, 24.189], [9.074, 3.203, 22.808], [3.943, 1.938, 20.789], [0.651, 5.479, 17.764], [3.61, 3.099, 17.193], [7.323, 8.126, 24.617], [2.067, 0.476, 22.6], [9.078, 5.731, 22.619], [9.07, 0.478, 22.6], [2.076, 8.447, 22.797], [7.401, 1.607, 20.352], [0.321, 2.871, 24.622], [5.572, 0.474, 22.599], [9.666, 1.623, 19.058], [3.824, 4.315, 23.093], [2.388, 9.577, 17.123], [2.694, 5.177, 18.449], [6.799, 8.243, 19.251], [3.825, 8.128, 24.616], [3.773, 3.339, 19.267], [9.443, 5.712, 20.496], [5.523, 0.61, 20.444], [5.395, 1.91, 18.761], [2.642, 7.997, 18.136], [5.574, 6.978, 24.196], [4.088, 0.078, 16.505], [1.988, 5.884, 16.044], [5.683, 1.96, 15.595], [7.32, 0.43, 24.556], [3.827, 5.683, 24.568], [3.934, 4.767, 20.836], [1.66, 2.002, 13.174], [9.199, 4.856, 18.679], [3.825, 9.563, 23.079], [5.678, 4.454, 18.863], [0.512, 6.597, 19.541], [7.325, 5.684, 24.573], [2.124, 0.312, 18.627], [9.075, 8.449, 22.805], [5.04, 7.242, 19.743], [3.73, 4.996, 16.485], [5.574, 3.199, 22.802], [0.332, 5.684, 24.576], [2.07, 1.725, 24.188], [0.214, 10.166, 17.032], [0.767, 1.814, 17.86], [5.935, 0.669, 17.164], [7.575, 6.833, 20.411], [0.326, 9.565, 23.081], [0.319, 0.43, 24.556], [9.077, 6.982, 24.201], [8.981, 0.222, 20.357], [7.323, 4.317, 23.098], [7.168, 9.628, 20.941], [3.822, 2.872, 24.617], [0.329, 8.128, 24.615], [7.726, 6.729, 14.816], [4.97, 8.833, 12.644], [3.65, 1.915, 15.074], [3.634, 3.958, 14.776], [10.301, 7.058, 16.687], [1.973, 8.866, 15.229], [1.69, 1.308, 15.894], [7.329, 9.968, 16.333], [10.426, 5.652, 14.038], [0.44, 0.392, 14.189], [0.139, 4.359, 21.091], [9.879, 8.923, 14.727], [2.728, 6.846, 19.94], [8.687, 6.119, 12.757], [8.263, 4.332, 13.263], [10.063, 10.424, 12.274], [7.492, 4.342, 20.87], [9.448, 1.503, 14.773], [9.001, 8.862, 16.729], [2.186, 8.755, 12.441], [7.641, 3.257, 18.804], [0.934, 7.213, 14.687], [7.662, 2.848, 14.903], [5.691, 9.885, 18.784], [7.33, 7.233, 17.426], [7.643, 1.989, 17.23]]}, "structure_after_r2SCAN": {"cell_angstrom": [10.5, 10.5, 30.0], "elements": "Si O O Si O O O O O O O O O O Si O O O O Si O Si O Si O O O Si O O Si O Si Si O O O O O Si O O Si Si Si Si Si O O O O O O Si Si O O O Si Si Si Si O O O O O O Si Si O O O O O Hf O O Hf Hf O O O Hf Hf O Hf O Hf O O Hf O O O O O O O O O O Hf Hf O Hf O Hf Hf Hf O O Hf O O O O O O O O Hf O O O O O O Hf O O Hf O Hf Hf O Hf O Hf Hf Hf O O O O O Pa O O O O O O Pa O O Eu Pa O O O O Pa O Pa Pa Eu O O O", "tags": "01100000110010110111111101010010011001101110101111100110110000110000011012222112121222122211122222122121112111112111221112112121122211112221212211111111111111111111111111", "positions_angstrom": [[5.218, 5.362, 8.143], [1.569, 6.417, 11.484], [8.28, 3.576, 9.475], [4.324, 3.213, 6.254], [1.137, 1.319, 6.07], [6.629, 0.207, 6.272], [0.399, 10.289, 8.224], [4.559, 6.758, 7.584], [2.75, 4.816, 9.697], [4.223, 2.301, 12.175], [2.836, 3.386, 5.612], [2.194, 7.564, 6.8], [1.058, 8.486, 10.016], [7.838, 1.337, 8.39], [1.744, 3.525, 9.405], [9.054, 5.842, 10.448], [4.456, 1.588, 6.383], [9.129, 9.308, 9.974], [6.637, 6.918, 11.758], [7.519, 5.913, 16.178], [5.647, 5.495, 9.665], [4.535, 9.699, 9.55], [3.795, 10.276, 10.882], [5.799, 2.734, 11.969], [0.028, 6.51, 5.651], [5.887, 5.864, 16.179], [10.154, 7.907, 7.805], [1.055, 7.939, 11.499], [5.563, 3.87, 5.378], [4.366, 4.037, 7.676], [2.647, 2.665, 12.001], [4.326, 9.26, 6.431], [7.028, 4.199, 6.08], [9.372, 4.76, 9.29], [10.18, 7.705, 12.29], [3.38, 8.829, 8.796], [7.637, 2.713, 6.288], [5.784, 8.801, 10.115], [6.541, 2.094, 13.208], [1.472, 2.885, 6.348], [4.107, 6.278, 11.54], [7.619, 9.415, 12.011], [6.316, 8.554, 11.628], [0.607, 7.782, 6.482], [2.772, 5.432, 11.198], [0.201, 0.11, 6.603], [8.929, 10.204, 11.344], [5.909, 4.381, 12.003], [8.067, 4.378, 16.371], [1.184, 3.362, 17.051], [3.391, 0.077, 13.579], [1.792, 2.91, 7.94], [9.182, 0.542, 6.291], [5.601, 5.736, 11.236], [7.741, 2.099, 9.801], [9.522, 5.233, 7.701], [6.258, 2.256, 10.472], [2.18, 2.387, 10.469], [10.381, 8.952, 9.037], [7.81, 1.194, 6.788], [5.103, 0.162, 6.824], [3.623, 8.076, 7.37], [0.283, 4.075, 9.719], [8.568, 1.215, 10.879], [5.194, 0.178, 8.432], [0.514, 9.245, 5.767], [6.644, 5.122, 7.375], [0.252, 3.848, 5.875], [9.777, 5.136, 6.114], [3.653, 9.592, 12.361], [2.564, 4.266, 12.273], [8.309, 4.967, 5.392], [2.604, 2.262, 19.301], [6.35, 8.258, 22.613], [6.351, 5.539, 22.429], [2.853, 6.793, 24.01], [2.852, 5.54, 22.429], [1.13, 9.953, 20.733], [6.57, 5.365, 20.371], [6.348, 1.538, 24.002], [9.358, 9.065, 18.724], [4.598, 0.245, 24.367], [4.528, 9.658, 20.755], [8.099, 9.376, 22.899], [1.1, 4.13, 22.916], [2.847, 3.013, 22.62], [2.994, 0.478, 20.383], [8.096, 2.685, 24.436], [9.846, 1.538, 24.005], [9.849, 3.016, 22.624], [4.682, 1.7, 20.613], [1.268, 5.225, 17.643], [4.276, 2.859, 17.057], [8.098, 7.94, 24.432], [2.843, 0.289, 22.415], [9.853, 5.544, 22.435], [9.846, 0.291, 22.416], [2.851, 8.26, 22.612], [8.148, 1.384, 20.179], [1.097, 2.684, 24.438], [6.348, 0.287, 22.415], [10.378, 1.367, 18.866], [4.599, 4.128, 22.909], [3.087, 9.27, 16.94], [3.333, 4.911, 18.329], [7.502, 8.033, 19.195], [4.601, 7.941, 24.431], [4.49, 3.096, 19.137], [10.128, 5.442, 20.34], [6.274, 0.418, 20.302], [6.142, 1.687, 18.608], [3.327, 7.745, 18.015], [6.35, 6.792, 24.011], [4.762, -0.171, 16.313], [2.528, 5.584, 15.902], [6.296, 1.763, 15.631], [8.096, 0.243, 24.372], [4.603, 5.496, 24.384], [4.681, 4.523, 20.69], [1.716, 1.939, 13.063], [9.882, 4.569, 18.532], [4.6, 9.376, 22.895], [6.393, 4.2, 18.74], [1.138, 6.382, 19.36], [8.1, 5.496, 24.389], [2.808, 0.013, 18.443], [9.85, 8.262, 22.621], [5.779, 7.012, 19.624], [4.276, 4.772, 16.397], [6.35, 3.012, 22.617], [1.108, 5.497, 24.392], [2.846, 1.538, 24.003], [0.932, 9.917, 16.772], [1.5, 1.562, 17.709], [6.624, 0.359, 17.041], [8.302, 6.613, 20.29], [1.101, 9.378, 22.897], [1.095, 0.243, 24.372], [9.852, 6.795, 24.017], [9.738, 0.01, 20.188], [8.099, 4.13, 22.914], [7.933, 9.422, 20.782], [4.597, 2.686, 24.432], [1.104, 7.941, 24.431], [8.114, 6.533, 14.762], [5.052, 8.804, 12.62], [4.337, 1.734, 15.002], [4.248, 3.765, 14.676], [10.877, 6.757, 16.518], [2.679, 8.381, 15.124], [2.37, 1.168, 15.752], [7.952, 9.642, 16.187], [10.686, 5.532, 13.88], [0.968, 0.221, 14.137], [0.935, 4.182, 20.911], [10.548, 8.619, 14.647], [3.39, 6.574, 19.912], [8.885, 6.001, 12.704], [8.527, 4.136, 13.038], [10.222, 10.314, 12.298], [8.242, 4.131, 20.69], [9.957, 1.26, 14.804], [9.671, 8.606, 16.623], [2.226, 8.707, 12.387], [8.307, 2.991, 18.624], [1.484, 6.88, 14.526], [8.179, 2.676, 14.786], [6.4, 9.66, 18.675], [7.981, 7.016, 17.373], [8.316, 1.69, 17.08]]}, "run_times": ["melt and quench of 2 cells with the learned potential PET-MAD, 64 runs (170 atoms): 2,748 to 5,863 s each on 4 vCPUs (AMD EPYC, Intel Xeon).", "r²SCAN relaxation in VASP, 128 runs (170 atoms): 1,240 to 6,112 s each on 16 vCPUs (AMD EPYC, Intel Xeon).", "HSE06 single point in VASP, 4 runs (170 atoms): 1,778 to 3,280 s each on 16 vCPUs (AMD EPYC)."]}